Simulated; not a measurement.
{"formula": "NbN", "space_group": "P-6m2", "property": "dilute substitutional solute", "of": {"solute": "O", "on_the_site_of": "N"}, "method": {"name": "r²SCAN supercell, relaxed in a fixed cell and corrected for its strain", "program": "dft", "known_error": "In pure non-magnetic metals, plain r²SCAN missed 22 measured heats of solution by 0.13 eV on average and up to 0.5, 32 changes of volume by 0.6 Å³ and up to 3.8, with transition metals' the worst, and 18 bindings with a vacancy by 0.07 eV and up to 0.2, and all three heats at saturation were 0.3 to 0.7 eV too high; no compound was checked."}, "notes": ["One atom of O took the place of one of N in a supercell of 64 atoms that repeats every 9.7 Å, and the atoms were relaxed in the fixed cell.", "No site between the atoms was calculated. Each relaxation kept its starting symmetry, so a lower form with less would have been missed. Zero-point motion and the entropy of vibrations are left out.", "The remaining notes are on the crystal's structure and ground state.", "A real form can lie above another if it is made at high pressure or temperature. DFT can also misrank two forms, as r²SCAN puts rutile above anatase, and hcp Co above bcc."], "values": {"replaces": "N", "heat_of_solution_from_its_element_eV": -3.5, "chemical_potential_of_the_replaced_atom_for_that_heat_from_its_element_eV": -2.17, "heat_of_solution_at_saturation_eV": 0.48, "change_of_volume_Å3_per_solute_atom": 0.5, "strongest_binding_with_a_neighbouring_vacancy_that_is_not_rare_at_that_chemical_potential_eV": -0.16, "that_vacancy_is_of": "N"}, "structure": {"cell": {"a": 2.953, "c": 2.877}, "sites": [["Nb", "1a", 0, 0, 0], ["N", "1d", "1/3", "2/3", 0.5]], "relaxed_in": "r²SCAN", "starting_structure": "a calculated one from the Materials Project"}, "ground_state": {"method": "r²SCAN", "program": "dft", "energy_above_hull_meV_per_atom": 6, "magnetic_order": "none"}, "notes_on_the_results": {"notes": ["Its heat of solution on N is −3.50 eV, counted from O₂ molecules, so dissolving it gives off heat. That is for the growth of the host that favours the solute most, with a chemical potential, counted from the element at 0 K, of −2.17 eV for N, in equilibrium with solid Nb₂N from the Materials Project. At saturation the heat on N is 0.48 eV, with chemical potentials, counted from the elements at 0 K, of −3.98 eV for O and −2.17 eV for N, in equilibrium with solid Nb₂N from the Materials Project and solid Nb₂O₃ (structure by analogy). That heat depends on how stable solid Nb₂O₃ really is, for which only a predicted structure was used. The higher that is, the less dissolves there. The other elements' sites weren't calculated, and may be cheaper.", "Relaxing moves the nearest atoms: 6 Nb by 0.02 Å outwards on average. By the cell's stress and the host's bulk modulus, each atom of O would swell the crystal by 0.5 Å³, or 5% of a mean atom's volume. No moment was put on the solute.", "Its binding energy with a vacancy of N at 2.88 Å is −0.16 eV, so they repel. There the O, which is on N, moves 0.02 Å away from the empty site. With other neighbours it is 0.63 eV for Nb at 2.23 Å and −0.23 eV for N at 2.95 Å. Each is counted from the solute and the vacancy in cells of their own, with every cell corrected for its strain. A lone vacancy takes 2.52 eV on N and 3.22 eV on Nb, in the growth for which the heat of solution is given. A kind that takes over 0.3 eV more than the cheapest is rare, and its binding doesn't count.", "The remaining notes are on the crystal's structure and ground state.", "The crystal lies 6 meV per atom above another structure of this formula, one built by analogy with a form of TaN, in space group P-62m."]}, "run_times": {"this_property": ["Choice of a supercell: 4 s on 16 vCPUs (AMD EPYC).", "r²SCAN single point, 5 runs: from 8 s (2 atoms, 6,912 k-points) to 5.3 min (64 atoms, 3×3×3 k-mesh, spin-polarised) on 4 vCPUs, summing to 9.8 min.", "r²SCAN single point, 10 runs (63 atoms): from 55 s (3×3×3 k-mesh, spin-polarised) to 12 min (6×6×6 k-mesh, spin-polarised) on 16 vCPUs (AMD EPYC), summing to 33 min.", "r²SCAN relaxation in a fixed cell, 13 runs (3×3×3 k-mesh): from 28 s (64 atoms, 3 steps) to 3.4 min (63 atoms, spin-polarised, 7 steps) on 16 vCPUs (AMD EPYC), summing to 15 min.", "r²SCAN relaxation in a fixed cell (64 atoms, 3×3×3 k-mesh, 3 steps): 1.7 min on 4 vCPUs (Intel Xeon).", "Together these used 14 vCPU-hours.", "Its runs, timed or not, include those on the perfect crystal, but not any shared ones behind its elements' energies and its competing phases."]}}